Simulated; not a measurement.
{"formula": "SrBiAlS4", "space_group": "P2_1/m", "property": "lattice thermal conductivity", "of": {"temperature_K": 300}, "method": {"name": "harmonic phonons by finite displacements in r²SCAN+rVV10", "program": "Our DFT code for the forces and phonopy 4.13 for the interpolation, with our own scripts for the force constants and sums", "known_error": "In our tests of r²SCAN, 11 of 136 crystals with a measured structure had an imaginary mode, and in 7 crystals whose lowest mode was at 20i to 73i cm⁻¹, VASP's lay within 9 cm⁻¹ of it."}, "notes": ["The vibrations are calculated without spin–orbit coupling, which can shift them with such heavy atoms.", "The remaining notes are on the crystal's structure and ground state.", "Without spin–orbit coupling, the gap in r²SCAN+rVV10 of a compound of Pb, Bi or Po can be far wider than the real one, as it is in PbTe and Bi₂Te₃.", "With spin–orbit coupling a gap in r²SCAN+rVV10 is usually too narrow, so it needn't be nearer the real one than the gap without."], "caution": "Some of these results are doubtful; see the notes after them.", "structure": {"cell": {"a": 6.597, "b": 6.722, "c": 8.035, "beta": 107.67}, "sites": [["Sr", "2e", 0.2431, 0.25, 0.4406], ["Bi", "2e", 0.2717, 0.25, 0.9574], ["Al", "2e", 0.7336, 0.25, 0.8114], ["S", "2e", 0.9396, 0.25, 0.0887], ["S", "2e", 0.9374, 0.25, 0.6372], ["S", "4f", 0.495, 0.0043, 0.2421]], "relaxed_in": "r²SCAN+rVV10", "starting_structure": "a calculated one from the Alexandria database"}, "values": {"conductivity_W_per_m_K": null}, "ground_state": {"method": "r²SCAN+rVV10", "program": "our DFT code", "energy_above_hull_meV_per_atom": 71, "magnetic_order": "none"}, "notes_on_the_results": {"notes": ["No conductivity was calculated, since the Boltzmann equation needs every phonon to be real.", "There are imaginary modes at 4 of the 8 wavevectors that were calculated. The lowest calculated mode is 62i cm⁻¹ at Γ. It has 80% of its kinetic energy on S and 12% on Sr, and moves the atoms mostly along b. S moves furthest. So the crystal would distort at 0 K, unless zero-point motion prevents it. Heat can make such a structure stable, which harmonic phonons can't show."]}, "run_times": {"this_property": ["Our DFT code, r²SCAN+rVV10 single point, 110 runs: from 10 s (14 atoms, 96 k-points) to 76 s (28 atoms, 48 k-points) on 16 vCPUs, summing to 67 min.", "Our DFT code, r²SCAN DFPT permittivity and Born charges with their ground state (14 atoms, 48 k-points, further k-points of its own for the field's response): 64 s on 16 vCPUs (Intel Xeon).", "phonopy, phonon spectrum and thermal properties from given force constants (14 atoms): 3 s on 4 vCPUs (AMD EPYC).", "phonopy, phonon density of states from given force constants (14 atoms): 2 s on 4 vCPUs (AMD EPYC).", "Together these used 18 vCPU-hours."]}}